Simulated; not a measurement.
{"formula": "Sc3MgRh4", "space_group": "R-3m", "property": "plasma frequency and Fermi velocity", "method": {"name": "r²SCAN", "program": "The DFT code and BoltzTraP2 26.3.1", "known_error": "In our tests on 28 metals, its plasma frequencies missed the measured ones by 13% in the median and were mostly too high, most of all in the magnets Fe and FeSn, at 1.7 and 2.6 times the measured."}, "notes": ["BoltzTraP2 interpolated the bands from 1248 irreducible k-points. The sums over the Fermi surface are at 300 K, without spin–orbit coupling. The plasma frequency is Drude's, unscreened. All electrons are taken to have one mean free path λ, which isn't calculated. Correlations that make electrons heavier are left out."], "structure": {"cell": {"a": 4.5, "c": 21.981}, "sites": [["Sc", "3a", 0, 0, 0], ["Sc", "6c", 0, 0, 0.2464], ["Mg", "3b", 0, 0, 0.5], ["Rh", "6c", 0, 0, 0.1237], ["Rh", "6c", 0, 0, 0.3744]], "relaxed_in": "r²SCAN", "starting_structure": "a calculated one from the Alexandria database"}, "values": {"plasma_frequency_eV": 5.02, "rms_fermi_velocity_1e5_m_per_s": 7.26, "resistivity_times_mean_free_path_1e-16_ohm_m2": 14.8, "lowest_plasma_frequency_eV": 5.0, "highest_plasma_frequency_eV": 5.05, "resistivity_times_mean_free_path_along_best_axis_1e-16_ohm_m2": 14.7, "resistivity_times_mean_free_path_along_worst_axis_1e-16_ohm_m2": 14.8}, "ground_state": {"method": "r²SCAN", "program": "dft", "energy_above_hull_meV_per_atom": 0, "magnetic_order": "none"}, "notes_on_the_results": {"notes": ["The plasma frequency is 5.00 eV in the ab plane and 5.05 along c, with a root mean square of 5.02. On their own k-mesh, these sums have 0.29 states per eV and atom at the Fermi level.", "The resistivity times λ is 14.8 × 10⁻¹⁶ Ω m² in the ab plane and 14.7 along c, with a harmonic mean of 14.8."]}, "run_times": {"this_property": ["r²SCAN single point with band energies, 2 runs (8 atoms, 392 k-points): 19 s (bands at 80 k-points) and 20 s (bands at 169 k-points) on 4 vCPUs (AMD EPYC).", "r²SCAN single point with band energies, 5 runs (8 atoms, 392 k-points): from 8 s (bands at 320 k-points) to 24 s (bands at 1,248 k-points) on 16 vCPUs (AMD EPYC), summing to 70 s.", "BoltzTraP2, band interpolation and Boltzmann transport, 4 runs (8 atoms, 5 bands): from 7 s (80 irreducible k-points) to 14 s (1,248 irreducible k-points) on 4 vCPUs (Intel Xeon), summing to 41 s.", "Together these used 24 vCPU-minutes."]}}